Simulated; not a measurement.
{"formula": "Y8GaAl2", "space_group": "C2/m", "property": "a calculation that gave no result", "of": {"calculation": "the spins' linear response", "settings": {"transition": "Curie", "functional": "r2SCAN"}}, "method": {"name": "the spins' linear response, for the crystal as relaxed in r²SCAN", "program": "dft"}, "caution": "The crystal's structure or ground state is in some doubt; see the notes after the results.", "structure": {"cell": {"a": 18.767, "b": 5.066, "c": 6.725, "beta": 104.58}, "sites": [["Y", "4i", 0.0918, 0, 0.4598], ["Y", "4i", 0.1564, 0, 0.9768], ["Y", "4i", 0.2896, 0, 0.6912], ["Y", "4i", 0.4773, 0, 0.2228], ["Ga", "2a", 0, 0, 0], ["Al", "4i", 0.316, 0, 0.2548]], "relaxed_in": "r²SCAN", "starting_structure": "a calculated one from the Alexandria database"}, "ground_state": {"method": "r²SCAN", "program": "dft", "energy_above_hull_meV_per_atom": 64, "magnetic_order": "ferromagnetic"}, "notes_on_the_results": {"notes": ["The calculation in r²SCAN gave no ordering temperature. The response couldn't be completed, as happens where a moment dies on the finer mesh or the state is unstable, so there are no values.", "The remaining notes are on the crystal's structure and ground state.", "DFT often gives a metal weak moments that the real one lacks, so this one's may not be real."]}, "run_times": {"this_calculation": ["r²SCAN single point (11 atoms, 48 k-points, spin-polarised, light settings): 39 s on 4 vCPUs (AMD EPYC).", "r²SCAN single point with exchange couplings, stopped by an error (11 atoms, 360 k-points, spin-polarised): 24 min on 16 vCPUs (AMD EPYC).", "Together these used 6.5 vCPU-hours."]}}